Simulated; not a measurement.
{"formula": "CsCdAuS2", "space_group": "Cmme", "property": "dielectric response", "method": {"name": "r²SCAN perturbation theory for the field, and r²SCAN+rVV10 finite displacements for the vibrations, at 0 K", "program": "dft", "known_error": "In our tests against measurements, in r²SCAN, electronic permittivities under 5, in transition metals' compounds, were typically 10% off (4 crystals), and static ones under 20 were 4% off (85, mostly measured at room temperature)."}, "notes": ["The indices and the reflectance, at normal incidence, hold well below the gap and above the vibrations, and the polarisability is by Clausius and Mossotti's relation. A single permittivity is a mean over directions, and the single index and the reflectance follow from the mean electronic permittivity. The principal indices are listed lowest first, and the birefringence is their spread.", "Tensors have x along a and y in the plane of a and b, and a Born tensor is that of the atom at its site's listed position, with a row for each direction of the field.", "The listed frequencies are harmonic, at Γ and transverse, with each degenerate set given once. Stability away from Γ wasn't calculated.", "The values leave out spin–orbit coupling.", "The remaining notes are on the crystal's structure and ground state.", "The gap in r²SCAN+rVV10 is typically 20 to 30% too narrow, by our tests.", "With spin–orbit coupling a gap in r²SCAN+rVV10 is usually too narrow, so it needn't be nearer the real one than the gap without."], "structure": {"cell": {"a": 6.532, "b": 13.949, "c": 6.056}, "sites": [["Cs", "4g", 0, 0.25, 0.2713], ["Cd", "4a", 0.25, 0, 0], ["Au", "4d", 0, 0, 0.5], ["S", "8m", 0, 0.1103, 0.7869]], "relaxed_in": "r²SCAN+rVV10", "starting_structure": "a measured one from the Crystallography Open Database"}, "values": {"static_permittivity": 9.6, "electronic_permittivity": 4.87, "ionic_permittivity": 4.72, "refractive_index": 2.21, "principal_refractive_indices": [2.051, 2.259, 2.305], "birefringence": 0.254, "reflectance_below_the_gap": 0.142, "electronic_polarisability_Å3_per_formula_unit": 18.6, "static_permittivity_tensor": [[11.8, 0, 0], [0, 7.69, 0], [0, 0, 9.33]], "electronic_permittivity_tensor": [[5.1, 0, 0], [0, 4.21, 0], [0, 0, 5.31]], "born_charges_e": [{"site": "Cs", "mean": 1.45, "tensor": [[1.24, 0, 0], [0, 1.76, 0], [0, 0, 1.36]]}, {"site": "Cd", "mean": 1.97, "tensor": [[2.5, 0, 0], [0, 1.11, 0], [0, 0, 2.31]]}, {"site": "Au", "mean": 0.24, "tensor": [[0.16, 0, 0], [0, 0.08, 0.65], [0, 0.93, 0.48]]}, {"site": "S", "mean": -1.83, "tensor": [[-1.95, 0, 0], [0, -1.48, 0.01], [0, 0.22, -2.07]]}], "infrared_active_frequencies_cm-1": [32, 56, 57, 61, 67, 71, 72, 79, 199, 227, 240, 329, 331], "permittivity_that_each_adds": [1.34, 0.02, 0.21, 0.47, 0.57, 0.01, 0.22, 0.16, 0.87, 0.54, 0.17, 0.06, 0.09], "other_optical_frequencies_cm-1": [46, 49, 54, 55, 62, 63, 110, 180, 206, 225, 256, 257, 319, 333], "highest_polar_longitudinal_frequency_cm-1": 342}, "ground_state": {"method": "r²SCAN+rVV10", "program": "dft", "energy_above_hull_meV_per_atom": 0, "magnetic_order": "none"}, "notes_on_the_results": {"notes": ["Of the 4.72 that the ions add to the mean permittivity, 1.34 comes from the vibration at 32 cm⁻¹ (kinetic energy 71% Cs and 25% Au), 0.87 from that at 199 cm⁻¹ (75% S and 24% Cd) and 0.57 from that at 67 cm⁻¹ (53% Au and 44% Cs). The polar vibrations' mean frequency, weighted by what each adds and taken over inverse squares, is 52 cm⁻¹.", "The lowest optical vibration's kinetic energy is 71% Cs and 25% Au, and the highest one's 100% S.", "The structure's symmetry forbids piezoelectricity."]}, "run_times": {"this_property": ["r²SCAN+rVV10 finite-difference Γ-point phonons with their ground state (10 atoms, 48 k-points): 34 s on 16 vCPUs (AMD EPYC).", "r²SCAN DFPT permittivity and Born charges with their ground state (10 atoms, 48 k-points, further k-points of its own for the field's response): 31 s on 16 vCPUs (AMD EPYC).", "Together these used 17 vCPU-minutes."]}}